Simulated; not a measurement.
{"formula": "GeTe2", "space_group": "I-42d", "property": "orbital make-up of the electronic states", "method": {"name": "r²SCAN+rVV10, with Löwdin's projections of the states", "program": "our DFT code", "known_error": "In our tests on 61 crystals, our DFT code and VASP agreed within 0.05 eV on a centre and 1 point on a share nine times in ten, but another choice of orbitals often changes a share by 10 to 60% of itself, and typically moves a centre by 0.1 eV, or by 0.3 for an early metal's d and 0.7 for a metal's p."}, "notes": ["Our DFT code projects the states on free atoms' orbitals, made orthogonal by Löwdin's method, and our own script averages over energy, so counts and shares are approximate.", "A shell's centre is the mean energy of the middle 80% of its filled states, over all its element's atoms, and its marks are the means around their 10% and 90% points. Its count includes its share of the bonds, so a formally empty shell has one too.", "Energies are from the valence-band top, and states are counted down to −17 eV. A shell may have gaps between its marks, so its centre is a mean and needn't be a level. Weight in a distant band can pull a mark far out, and the centre too.", "The shares of the highest filled and the lowest empty state are means over any states that are degenerate with them. Those within 0.3 eV can differ, since a flatter band nearby can outweigh that state.", "The rest of the states lies in shells that aren't named, such as most elements' outer s, or in no orbital, as between the atoms.", "These states are calculated without spin–orbit coupling, which would split Te 5p.", "The remaining notes are on the crystal's structure and ground state.", "With spin–orbit coupling a gap in r²SCAN+rVV10 is usually too narrow, so it needn't be nearer the real one than the gap without."], "caution": "The crystal's structure or ground state is in some doubt; see the notes after the results.", "structure": {"cell": {"a": 6.148, "c": 10.745}, "sites": [["Ge", "4a", 0, 0, 0], ["Te", "8d", 0.261, 0.25, 0.125]], "relaxed_in": "r²SCAN+rVV10", "starting_structure": "a calculated one from the Alexandria database"}, "values": {"filled_shells": {"Ge 4s": {"electrons_per_atom": 1.4, "centre_eV": -9.55, "lower_mark_eV": -13.0, "upper_mark_eV": -6.2}, "Ge 4p": {"electrons_per_atom": 2.5, "centre_eV": null, "lower_mark_eV": null, "upper_mark_eV": -2.1}, "Te 5s": {"electrons_per_atom": 1.8, "centre_eV": -10.94, "lower_mark_eV": -12.8, "upper_mark_eV": -5.6}, "Te 5p": {"electrons_per_atom": 4.1, "centre_eV": -2.44, "lower_mark_eV": -5.7, "upper_mark_eV": -0.6}}, "shares_within_0.3_eV_of_the_valence_band_top_percent": {"Te 5p": 95, "Ge 4p": 2, "Te 5s": 1, "the rest": 2}, "shares_within_0.3_eV_of_the_conduction_band_bottom_percent": {"Te 5p": 64, "Ge 4s": 25, "Ge 4p": 5, "the rest": 5}, "shares_of_the_highest_filled_state_percent": {"Te 5p": 98, "the rest": 2}, "shares_of_the_lowest_empty_state_percent": {"Te 5p": 64, "Ge 4s": 27, "Ge 4p": 4, "the rest": 5}}, "ground_state": {"method": "r²SCAN+rVV10", "program": "our DFT code", "energy_above_hull_meV_per_atom": 25, "magnetic_order": "none"}, "notes_on_the_results": {"notes": ["Part of Ge 4p lies far down, among the s bands, which pull its lower mark down to −11.4 eV, and can pull its centre too, which comes out at −4.78 eV, so neither is given as a value.", "The remaining notes are on the crystal's structure and ground state.", "In r²SCAN+rVV10, a gap as narrow as this crystal's is often half the real one, or less."]}, "run_times": {"this_property": ["Our DFT code, r²SCAN+rVV10 single point with density of states (6 atoms, 6×6×6 k-mesh, 11×11×11 k-mesh for the density of states): 17 s on 16 vCPUs (AMD EPYC)."]}}